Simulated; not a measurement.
{"formula": "Fr2KGa3F12", "space_group": "R-3m", "property": "relaxed structure and formation energy", "method": {"name": "r²SCAN", "program": "dft", "known_error": "On oxides and halides in our tests, it missed measured formation enthalpies by 0.07 eV per atom and volumes by 1% on average."}, "notes": ["A learned potential took the relaxation's first steps, and DFT finished it. No distortion of lower symmetry was looked for, except any that an order of spins or orbitals brings, so the crystal may be unstable against one.", "The values with spin–orbit coupling rest on a further run, with no atom moved. All the others leave it out.", "The hull is built from a list of measured and predicted phases of these elements, in the same method. Most of those were relaxed by a learned potential and then loosely by DFT, which in a few left the potential's cell as it was.", "A label such as F1 counts that element's sites, in the structure's order.", "Our list of phases has no other structure of this formula, so none was compared.", "Nearly all the compounds of Fr from which the hull is built are copies of like elements' compounds, so a missing competing phase is likelier than usual.", "Francium has no stable isotope, so this crystal is radioactive.", "The gap of a halide in r²SCAN is typically 25 to 35% too narrow, by our tests."], "structure": {"cell": {"a": 7.4, "c": 18.91}, "sites": [["Fr", "6c", 0, 0, 0.3848], ["K", "3a", 0, 0, 0], ["Ga", "9d", 0.5, 0, 0.5], ["F", "18h", 0.1262, 0.8738, 0.1596], ["F", "18h", 0.156, 0.844, 0.737]], "relaxed_in": "r²SCAN", "before_relaxation": {"source": "a guess, made by putting other elements into another crystal's structure, with its cell estimated from like compounds, by learned potentials and a fit to DFT's volumes", "space_group": "R-3m", "cell": {"a": 7.431, "c": 18.722}, "sites": [["Fr", "6c", 0, 0, 0.3854], ["K", "3a", 0, 0, 0], ["Ga", "9d", 0.5, 0, 0.5], ["F", "18h", 0.1271, 0.8729, 0.1567], ["F", "18h", 0.1517, 0.8483, 0.7355]]}}, "values": {"formation_energy_eV_per_atom": -3.022, "energy_above_hull_meV_per_atom": 0, "band_gap_eV": 6.47, "gap_is_direct": false, "least_direct_gap_eV": 6.5, "density_g_per_cm3": 5.12, "volume_Å3_per_atom": 16.61, "magnetic_order": "none", "formation_energy_with_spin_orbit_eV_per_atom": -3.021, "band_gap_with_spin_orbit_eV": 6.42, "least_direct_gap_with_spin_orbit_eV": 6.45, "dimensions_of_bonding": 3, "is_polar": false, "nearest_neighbours_Å": {"Ga–F": 1.83, "K–F": 2.63, "Fr–F": 3.05}, "neighbours": {"Fr": "15 F at 3.05 to 3.72 Å", "K": "6 F at 2.63 Å [KF₆ octahedron, angles 83 to 97°; 6 more F at 3.42 Å]", "Ga": "6 F (2 at 1.83 and 4 at 1.93 Å) [GaF₆ octahedron]", "F1": "2 Ga at 1.93 Å (146° apart) and 2 Fr at 3.35 and 3.52 Å", "F2": "1 Ga at 1.83 Å, 1 K at 2.63 Å and 3 Fr (1 at 3.05 and 2 at 3.72 Å)"}, "shortest_distances_of_other_pairs_Å": {"Ga–Ga": 3.7, "K–Ga": 3.81}, "lowest_mixture_of_other_formulas": [{"formula": "FrGaF4", "space_group": "P-62m", "share_of_atoms": 0.667, "formation_energy_eV_per_atom": -2.993, "structure_is_by_analogy": true}, {"formula": "KGaF4", "space_group": "Pnma", "share_of_atoms": 0.333, "formation_energy_eV_per_atom": -3.027, "structure_is_from": "the Materials Project"}], "energy_above_that_mixture_meV_per_atom": -17}, "notes_on_the_results": {"notes": ["Through its 6 F, Ga shares corners with 4 Ga (Ga–F–Ga 146°). That count leaves out Fr and K.", "The formation energy is relative to bcc Fr (a calculated form, as the solid has never been made), bcc K, α-Ga and F₂ molecules.", "The relaxed crystal is itself among the listed phases, one built by analogy with a form of Cs₂KGa₃F₁₂.", "No moments survive from a start with parallel spins.", "The band gap is indirect, from the zone-boundary point k = (0, 0, 1.5) to Γ. The least direct gap lies at Γ. Here k is in the reciprocal axes of the conventional cell."]}, "run_times": {"relaxation_and_ground_state": ["The learned potential PET-MAD, first guess at the structure, which DFT may not use (18 atoms): 18 s on 4 vCPUs (AMD EPYC).", "r²SCAN single point, 3 runs (18 atoms): from 10 s (3×3×3 k-mesh) to 28 s (3×3×3 k-mesh, spin-polarised) on 4 vCPUs (Intel Xeon), summing to 65 s.", "r²SCAN relaxation (18 atoms, 3×3×3 k-mesh, 5 steps): 57 s on 4 vCPUs (Intel Xeon).", "r²SCAN single point with band energies, 2 runs (18 atoms, 3×3×3 k-mesh): 24 s (bands at 6 k-points) and 38 s (bands at 33 k-points) on 4 vCPUs (Intel Xeon).", "r²SCAN+SOC single point with band energies (18 atoms, 3×3×3 k-mesh, bands at 9 k-points): 38 s on 16 vCPUs (Intel Xeon).", "Together these used 24 vCPU-minutes."]}}